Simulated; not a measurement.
{"formula": "Cs3U3SnS8", "space_group": "R-3m", "property": "Mössbauer parameters", "of": {"nucleus": "119Sn"}, "method": {"name": "r²SCAN+rVV10", "program": "dft", "known_error": "In our tests its isomer shifts missed 27 measured ones by 0.12 mm/s on average, and its splittings were typically a quarter off, and too large for tin(II)."}, "notes": ["The parameters are for atoms at rest. Velocities are for the γ ray of 23.87 keV. The splitting has the sign of eQVzz, for the excited level's tabulated quadrupole moment Q of −132 mb (Stone, IAEA, INDC(NDS)-0833, 2021).", "The hyperfine field rests on the calculated magnetic order, leaves out its orbital and dipolar parts, and isn't given as a value. At Sb in Pd₂MnSb it was 15% too large (Phys. Rev. C 13, OSTI 7362589).", "The isomer shift is against CaSnO₃ or SnO₂, from the density at the nucleus by a straight line that is fitted to the measured shifts of 27 sites. How well it ranks similar crystals hasn't been tested.", "Spin–orbit coupling is left out, which can move the gradients at and beside U and Sn. In our tests it moved some heavy elements' by next to nothing, and Bi's in Bi₂Se₃ by over half.", "The gradients are those of the magnetic state, whose order, uneven filling of the orbitals or slight distortion can give a site a gradient or an asymmetry that the structure's symmetry forbids.", "The remaining notes are on the crystal's structure and ground state.", "A partly filled 5f shell has several states in r²SCAN, and a calculation can end in one that is up to 0.1 eV per atom above the lowest, with another gap and another ranking of the magnetic orders.", "The ground state's moments on uranium are the spins alone, without the orbital moments that spin–orbit coupling brings. The real moments on uranium, and their order, may be quite different, or they may vanish.", "r²SCAN puts the filled 5f levels of uranium too high and the empty ones too low, which can close a gap, and then makes its magnetic order unreliable.", "r²SCAN+rVV10 can give a metal moments that are too large, or that the real one lacks, and can choose the wrong order."], "caution": "The crystal's structure or ground state is in some doubt; see the notes after the results.", "structure": {"cell": {"a": 8.244, "c": 23.975}, "sites": [["Cs", "9d", 0.5, 0, 0.5], ["U", "9e", 0.5, 0, 0], ["Sn", "3a", 0, 0, 0], ["S", "6c", 0, 0, 0.2727], ["S", "18h", 0.1586, 0.8414, 0.6066]], "relaxed_in": "r²SCAN+rVV10", "starting_structure": "a calculated one from the Alexandria database"}, "values": {"sites": {"Sn": {"isomer_shift_mm_per_s": 3.97, "quadrupole_splitting_mm_per_s": 0.08, "Vzz_1e21_V_per_m2": -1.0, "asymmetry": 0, "Vzz_axis": "along c", "contact_hyperfine_field_T": null}}}, "ground_state": {"method": "r²SCAN+rVV10", "program": "dft", "energy_above_hull_meV_per_atom": 24, "magnetic_order": "ferromagnetic", "kind_of_order_is_decided_in_this_method": false}, "notes_on_the_results": {"notes": ["At Sn the calculation gives a contact hyperfine field of −19.3 T, counted as positive along the crystal's net spin moment.", "By Löwdin's projections, Sn's valence shell holds 1.91 s and 1.59 p electrons, of which the p orbital along the axis of Vzz holds 0.54 electrons, and the two across it 0.52 each on average. These counts move charge from anions to cations, so they compare only between sites with like neighbours, and to about 0.03 electron. In our tests an imbalance of under 0.2 electron followed the gradient poorly. In a few test crystals an s electron was worth about +3.6 mm/s of shift, and a p electron −0.4.", "The remaining notes are on the crystal's structure and ground state.", "The magnetic order is undecided, since the lowest states are too close to rank with confidence."]}, "run_times": {"this_property": ["r²SCAN+rVV10 single point with electric field gradients, 2 runs (15 atoms, spin-polarised): 96 s (6×6×6 k-mesh) and 3.6 min (448 k-points) on 16 vCPUs (Intel Xeon).", "r²SCAN+rVV10 single point (15 atoms, 6×6×6 k-mesh, spin-polarised): 2.0 min on 16 vCPUs (Intel Xeon).", "Together these used 1.9 vCPU-hours."]}}